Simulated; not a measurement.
{"formula": "MnRhTe", "space_group": "F-43m", "property": "band gap", "method": {"name": "HSE06, without phonons or spin–orbit coupling", "program": "dft", "known_error": "In our tests HSE06 left no gap in two magnets that are measured to have one of about 1 eV or more."}, "notes": ["The calculation keeps the crystal's symmetry, so it could miss a gap that needs orbitals or charges to order, or atoms to pair.", "The remaining notes are on the crystal's structure and ground state.", "r²SCAN can give a metal moments that are too large, or that the real one lacks, and can choose the wrong order.", "r²SCAN's large moments on Mn made several metals' volumes over 5% too large in our tests."], "values": {"band_gap_eV": 0.0}, "structure": {"cell": {"a": 6.138}, "sites": [["Mn", "4a", 0, 0, 0], ["Rh", "4c", 0.25, 0.25, 0.25], ["Te", "4b", 0.5, 0.5, 0.5]], "relaxed_in": "r²SCAN", "starting_structure": "a calculated one from the Open Quantum Materials Database"}, "ground_state": {"method": "r²SCAN", "program": "dft", "energy_above_hull_meV_per_atom": 31, "band_gap_eV": 0.0, "band_gap_with_spin_orbit_eV": 0.0, "magnetic_order": "ferromagnetic"}, "notes_on_the_results": {"notes": ["Neither spin has a gap at the Fermi level in HSE06."]}, "run_times": {"this_property": ["HSE06 single point with band energies, 2 runs (3 atoms, 6×6×6 k-mesh, bands at 5 k-points, spin-polarised): 18 to 23 s each on 16 vCPUs (AMD EPYC).", "PBEsol+U single point, 2 runs (3 atoms, 4×4×4 k-mesh, spin-polarised): 6 to 7 s each on 4 vCPUs (AMD EPYC).", "PBEsol+U search for the lowest filling of the orbitals (3 atoms, 4×4×4 k-mesh, spin-polarised, light settings): 4 s on 4 vCPUs (AMD EPYC).", "Together these used 12 vCPU-minutes."]}}